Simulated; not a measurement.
{"series": "Interstitial Na at the dislocations of ZnTe", "what_changes": "the dislocation", "about": "These values are gathered from the members' own records, and the series may have further members that aren't given here. A pair of members is compared in the methods that have both. The methods disagree on it if two put it in opposite orders, each by more than any stated margin, and it's otherwise too close to tell if one is within that margin. Signs are counted likewise. A percentage is null where the mean size is within the margin. Agreement between methods doesn't show that they're right.", "quantities": [{"quantity": "the binding energy at the best place found, with the Fermi level at mid-gap unless a note says otherwise, in eV (positive for attraction)", "methods_and_checks": ["Plane-wave PAW DFT, on periodic arrays of dislocations 1 to 4 nm apart. r²SCAN relaxed the structures, and the other methods are single points. This kind of calculation missed its small check against measurements. In Si, r²SCAN binds neutral O 44% and neutral B 90% more strongly than measured, and neutral Au 53% more weakly, though measurements average over sites. A weaker check of sites, mostly against images of nitride alloys, passed with 9 of 10: in eight cases in GaN, AlN and diamond (four from one experiment) r²SCAN puts the solute on the observed side of the core, as its size alone would, and in GaN it picks the dislocation that gathers more Al, but not the one that gathers more Mg. Binding energies in other hosts, and the charge levels, are unchecked."], "members": [{"member": "30° Shockley partial (Te core)", "note": "Its charge is +1 at the core and +1 in the perfect crystal. Its record lists doubts.", "r²SCAN": 0.92, "HSE06": 0.96, "dielectric-dependent r²SCAN hybrid": 0.97}, {"member": "30° Shockley partial (Zn core)", "note": "Its charge is −1 at the core and +1 in the perfect crystal. Its record lists doubts.", "r²SCAN": 0.39, "HSE06": 0.15, "dielectric-dependent r²SCAN hybrid": 0.31}, {"member": "perfect screw dislocation (glide set)", "note": "Its charge is +1 at the core and +1 in the perfect crystal. Its record lists doubts.", "r²SCAN": 0.61, "HSE06": 0.6, "dielectric-dependent r²SCAN hybrid": 0.63}], "agreement": {"margin": 0.03, "all methods": {"on_each_member's_sign": {"agree": 3, "disagree": 0}, "on_each_pair's_order": {"agree": 3, "disagree": 0}}, "HSE06 against r²SCAN": {"on_each_member's_sign": {"agree": 3, "disagree": 0}, "on_each_pair's_order": {"agree": 3, "disagree": 0}, "mean_difference": -0.07, "mean_absolute_difference_as_percent_of_the_mean_size": 15.1, "mean_absolute_difference_in_changes_between_members_as_percent_of_their_mean_size": 52.8}, "dielectric-dependent r²SCAN hybrid against r²SCAN": {"on_each_member's_sign": {"agree": 3, "disagree": 0}, "on_each_pair's_order": {"agree": 3, "disagree": 0}, "mean_difference": -0.00333, "mean_absolute_difference_as_percent_of_the_mean_size": 7.8, "mean_absolute_difference_in_changes_between_members_as_percent_of_their_mean_size": 24.5}}}]}